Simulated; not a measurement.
{"fragment": "SiH2N(CH3)2", "formula": "SiC2H8N", "face": "PtSi(011)", "about": "Part of a network of reactions for the thermal atomic layer deposition of PtSi on itself. The slab was cut from the crystal at rev-vdW-DF2's lattice (a = 5.657, b = 3.626, c = 5.967 Å), and is 8.2 Å thick, with its lowest 50% of atoms held and Si outermost. In rev-vdW-DF2 it had the lowest surface energy of 37 endings of 9 low-index faces that aren't polar, each in its smallest cell, at chemical potentials midway between those of the film's equilibria with its two neighbouring solids. In rev-vdW-DF2's tests of this slab with Cl, CO and an adatom, a finer k-mesh than the energies' moved an energy of adsorption by up to 0.02 eV (1.4%), and more held layers by 0.11 eV (9.7%), where the percentages are of those energies' mean size.", "method": "Plane-wave PAW DFT. rev-vdW-DF2 made the structures and vibrations, from starts that learned potentials proposed, and r²SCAN+rVV10, optB88-vdW and RPBE are single points on those structures. optB88-vdW is close kin to rev-vdW-DF2, so their agreement shows little, and RPBE has no dispersion, so it binds large fragments too weakly. A star marks what is adsorbed. Each fragment is alone in its cell on a clean face, where a film that grows is crowded and rough. Energies are electronic, with no zero-point energy unless they say so. The slab is Pt48Si48, with its lowest 48 atoms held, in a cell of 1.58 nm² by 25 Å, with a dipole correction. Its k-mesh is 2×2 shifted for structures and 2×2 shifted for energies, which are extrapolated from a Gaussian smearing of 0.2 eV. Each energy had a search for lower electronic states. rev-vdW-DF2's also tested for a magnet, and the other methods have spin only where it found one. Free molecules and solids were relaxed in rev-vdW-DF2 too, in cells and meshes of their own, and each method has one cutoff for them and the slab. Atoms count as bonded within 1.22 times the sum of their covalent radii plus 0.1 Å, and hollows of different stacking aren't told apart. Wavenumbers are with the slab held still, so by the reduced mass the stretch of a bond to one of its atoms is too low, by up to about half where that atom is much the lighter.", "search": "The learned potential PET-MAD relaxed 112 starts, which were made by docking it at random sites. It then tried 64 changes to the lowest. Another learned potential relaxed 144 more starts. DFT relaxed 5 of the proposed structures.", "known_errors": ["Against 9 binding energies of H, O and small molecules on Ru, Rh and Ir, derived from measurements, the mean absolute error was 0.33 eV (29% of the mean size) in rev-vdW-DF2, 0.49 (43%) in r²SCAN+rVV10, 0.33 (29%) in optB88-vdW and 0.29 (25%) in RPBE. In rev-vdW-DF2, all of them were too strong. RPBE's error is mostly that of NH₃ and two alkanes, which it binds too weakly or not at all. In rev-vdW-DF2, 7 differences between them of over 0.2 eV (0.61 on average) were 25% off, and 100% had the right sign. So rev-vdW-DF2 missed our pass mark (0.2 eV and 25%, with differences under 50% off and 85% right in sign). Trends between faces are barely tested. No measured case had a halogen, a precursor or a large ligand, or was on Mo or a compound.", "A random 75 early fragments were searched again, about three times as hard and from another seed. In rev-vdW-DF2 that found a state over 0.1 eV lower (3% of a mean formation energy) in 6 of them, by at most 0.8 eV. The larger ones among them had had about 50 to 65 starts on PET-MAD, where later ones have 112."], "formation_energy_eV": {"reaction": "2 CH4(g) + NH3(g) + SiH4(g) → SiH2N(CH3)2* + 3.5 H2(g)", "rev-vdW-DF2": -0.2, "r²SCAN+rVV10": -0.2, "optB88-vdW": -0.22, "RPBE": 1.37, "range": "1.59 eV, 320% of their mean size (0.02 eV without RPBE)", "signs": "differ, but only by RPBE's"}, "in_rev-vdW-DF2": {"bonded": "N to 1 Si; Si to 1 Pt and 1 Si", "bonds_to_the_slab_Å": {"N5–Si(s)": [1.91], "Si10–Pt(s)": [2.38], "Si10–Si(s)": [2.84]}, "own_bonds_Å": {"C1–N5": 1.49, "N5–C6": 1.5, "N5–Si10": 1.93, "Si10–H11": 1.5, "Si10–H12": 1.49}, "bader_charge_e": 0.11, "bader_charges_e": {"C1": 0.28, "N5": -1.52, "C6": 0.27, "Si10": 2.16}, "work_function_eV": {"clean": 5.07, "with_it": 4.36}, "d_band_centre_of_the_bonded_atoms_when_clean_eV": -3.52, "largest_move_of_a_slab_atom_Å": 0.19, "poses_and_their_eV_above_it_on_the_structures_mesh": [["N to 1 Si; Si to 1 Pt and 1 Si", 0.0], ["N to 1 Si; Si to 1 Si", 0.01], ["N to 1 Si; Si to 1 Pt and 1 Si", 0.12], ["N to 1 Si; Si to 1 Pt", 0.13]], "structure_Å": "C1 0.00 0.00 2.39; H2 0.90 -0.28 1.82; H3 -0.10 1.10 2.38; H4 0.09 -0.36 3.42; N5 -1.21 -0.61 1.76; C6 -2.43 -0.20 2.53; H7 -2.52 0.90 2.50; H8 -3.32 -0.65 2.07; H9 -2.33 -0.55 3.56; Si10 -1.08 -2.52 1.54; H11 -2.00 -3.01 2.62; H12 0.32 -2.75 2.01; Si(s) -1.43 -0.23 -0.10; Pt(s) -1.64 -2.59 -0.77"}, "run_times": ["a search for a fragment's poses with the learned potential PET-MAD (108 atoms): 766 s on 16 vCPUs (Intel Xeon).", "relaxations with a learned potential, and not DFT (108 atoms): 20 s on one shared H100.", "rev-vdW-DF2 relaxation of a slab, 6 runs (96 to 108 atoms): 43 to 257 s each on 16 vCPUs (AMD EPYC).", "rev-vdW-DF2 single point on a slab, with a search for lower electronic states, 4 runs (96 to 108 atoms): 25 to 1,023 s each on 16 vCPUs (AMD EPYC, Intel Xeon).", "r²SCAN+rVV10 single point on a slab, with a search for lower electronic states, 2 runs (96 to 108 atoms): 137 to 157 s each on 16 vCPUs (AMD EPYC).", "optB88-vdW single point on a slab, with a search for lower electronic states, 2 runs (96 to 108 atoms): 41 to 42 s each on 16 vCPUs (AMD EPYC).", "RPBE single point on a slab, with a search for lower electronic states, 2 runs (96 to 108 atoms): 25 to 58 s each on 16 vCPUs (AMD EPYC, Intel Xeon).", "rev-vdW-DF2 force constants of an adsorbate by finite differences in the DFT code, 2 runs (108 atoms): 810 to 1,123 s each on 16 vCPUs (AMD EPYC)."]}